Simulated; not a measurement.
{"formula": "La4SiO8", "space_group": "Pnma", "property": "large polarons", "method": {"name": "r²SCAN, by Fröhlich's model and Feynman's solution of it, from the band masses, the Born charges and the vibrations at Γ", "program": "dft", "known_error": "In our tests on six simple semiconductors and halides, the electrons' coupling lay within 20% of the value that follows from measurements in five (listed by Devreese, arXiv:cond-mat/0004497) and was half of it in CuCl (whose measured phonon we took from memory), and holes, edges of d or f bands and compounds of Pb, Bi or Po weren't tested."}, "notes": ["Masses are in electron masses, at the polar phonons' energy from each band edge, and α is the Fröhlich coupling. The model leaves out short-range forces, which can trap a carrier whatever its α.", "Here k is in the reciprocal vectors of the cell that is given.", "The remaining notes are on the crystal's structure and ground state.", "The gap in r²SCAN is typically 20 to 30% too narrow, by our tests."], "structure": {"cell": {"a": 18.127, "b": 7.642, "c": 5.795}, "sites": [["La", "4c", 0.0095, 0.25, 0.0124], ["La", "4c", 0.2185, 0.25, 0.0275], ["La", "8d", 0.1053, 0.0085, 0.514], ["Si", "4c", 0.3082, 0.25, 0.4927], ["O", "4c", 0.1166, 0.25, 0.2592], ["O", "4c", 0.1246, 0.25, 0.7688], ["O", "4c", 0.3386, 0.25, 0.7605], ["O", "4c", 0.3764, 0.25, 0.3014], ["O", "8d", 0.0043, 0.5148, 0.26], ["O", "8d", 0.2409, 0.5747, 0.9328]], "relaxed_in": "r²SCAN", "starting_structure": "a guess, made by putting other elements into another crystal's structure, and relaxing or resizing it with learned potentials"}, "values": {"electron_frohlich_coupling": null, "electron_polaron_binding_meV": null, "electron_polaron_mass_m_e": null, "hole_frohlich_coupling": 6.82, "hole_polaron_binding_meV": null, "hole_polaron_mass_m_e": null, "mean_longitudinal_polar_phonon_meV": 58}, "ground_state": {"method": "r²SCAN", "program": "dft", "energy_above_hull_meV_per_atom": 0, "magnetic_order": "none"}, "notes_on_the_results": {"notes": ["ε∞ is 3.91 and ε₀ is 18.0, and 1/ε∞ − 1/ε₀, as a mean over directions, is 0.200. The longitudinal polar modes that screen most lie between 26 and 111 meV. One mean stands for them only roughly.", "Electrons, at Γ: their bands are flat in some direction, so they have no mass, and the model doesn't apply.", "Holes, at a point near k = (0, 0.33, 0): the conductivity mass is 2.6, and α uses ⟨√m⟩² = 4.7, over 2 bands. Summed over the polar modes, α is 6.82, and with a mean phonon of 58 meV the length √(ħ/2mω) is 3.8 Å. The polaron is bound by 453 meV, and its mass is 330. With the band's anisotropy, the coupling is taken to add to the polaron's mass as α = 10.22 would in a round band. The bands' mixing, which is left out, would make the polaron heavier. By direction and band, the masses run from about 1.2 to 25 or more, so one mass stands for them only roughly. The polaron's binding and mass count as no value, since so strongly coupled a carrier may well trap itself and hop, which a large polaron's model doesn't describe. Another valley at a point near k = (0, 0, 0.47), 0.10 eV further from the gap, is left out."]}, "run_times": {"this_property": ["r²SCAN DFPT Γ-point phonons, permittivity and Born charges with their ground state (52 atoms, 12 k-points, further k-points of its own for the field's response): 3.9 min on 16 vCPUs (Intel Xeon).", "r²SCAN single point with band energies, 7 runs (52 atoms, 12 k-points): from 16 s (bands at 6 k-points) to 99 s (bands at 98 k-points) on 16 vCPUs (Intel Xeon), summing to 4.2 min.", "r²SCAN single point with band energies (52 atoms, 12 k-points, bands at 1 k-point): 20 s on 4 vCPUs (Intel Xeon).", "Together these used 2.2 vCPU-hours."]}}